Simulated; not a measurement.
{"step": "CH2CHCHC* → CHCHCHC* + H*", "face": "Rh(111)", "about": "Part of a network of reactions for the thermal atomic layer deposition of Rh on itself. The slab was cut from the crystal at rev-vdW-DF2's lattice (a = 3.811 Å), and is 6.6 Å thick, with its lowest 50% of atoms held. In rev-vdW-DF2's tests of this slab with Cl, CO and an adatom, a finer k-mesh than the energies' moved an energy of adsorption by up to 0.01 eV (0.6%), a wider cell (where the site was the same) by 0.04 eV (2.1%), and more held layers by 0.06 eV (3.0%), where the percentages are of those energies' mean size. The clean slab has no moment in rev-vdW-DF2, but r²SCAN+rVV10 has a magnetic state that is 3 meV an atom lower, which isn't used.", "method": "Plane-wave PAW DFT in our DFT code. rev-vdW-DF2 made the structures and vibrations, from starts that learned potentials proposed, and r²SCAN+rVV10, optB88-vdW and RPBE are single points on those structures. optB88-vdW is close kin to rev-vdW-DF2, so their agreement shows little, and RPBE has no dispersion, so it binds large fragments too weakly. A star marks what is adsorbed. Each fragment is alone in its cell on a clean face, where a film that grows is crowded and rough. Energies are electronic, with no zero-point energy unless they say so. The slab is Rh64, with its lowest 32 atoms held, in a cell of 1.01 nm² by 22.5 Å, with a dipole correction. Its k-mesh is 2×2 shifted for structures and 3×3 shifted for energies, which are extrapolated from a Gaussian smearing of 0.2 eV. Each energy had a search for lower electronic states. rev-vdW-DF2's also tested for a magnet, and the other methods have spin only where it found one. Wavenumbers are with the slab held still, so by the reduced mass the stretch of a bond to one of its atoms is too low, by up to about half where that atom is much the lighter. Reactants and products are each at their lowest found, and apart, from runs that aren't among those timed here. Atoms count as bonded within 1.22 times the sum of their covalent radii plus 0.1 Å, and hollows of different stacking aren't told apart.", "search": "The learned potential PET-MAD began 18 scans and 40 guesses with the bonds half made, and refined the lowest, which it also tried at 24 other places. Another learned potential climbed from 32 copies of the lowest tops. DFT tried 3 of the lowest paths, and a lower one may exist. Moves between sites and conformers are taken to be faster than the step. One calculator jumped between all these structures, which is the likely cause of any warning on its trajectory's energy.", "known_errors": ["Against 15 barriers of small molecules on Ru, Rh, Ir and NiAl, derived from measurements (three are those of functionals that match molecular beams, one of them RPBE), the mean absolute error was 0.41 eV (46% of the mean size) in rev-vdW-DF2, 0.50 (55%) in r²SCAN+rVV10, 0.35 (39%) in optB88-vdW and 0.16 (18%) in RPBE. On average rev-vdW-DF2 put the 7 from the gas 0.56 eV (77%) too low, the 5 splittings on the surface 0.29 eV (31%) too low and the 3 recombinations 0.28 eV (22%) too high. In rev-vdW-DF2, 29 differences between them of over 0.2 eV (0.87 on average) were 58% off, and 86% had the right sign. So rev-vdW-DF2 missed our pass mark (0.2 eV and 25%, with differences under 50% off and 85% right in sign). RPBE met it. Trends between faces are barely tested. No measured case had a halogen, a precursor or a large ligand, or was on Mo or a silicide.", "A random 162 steps were searched again on PET-MAD alone, about three times as hard and from another seed. In rev-vdW-DF2 its top was over 0.1 eV lower (about 14% of a typical barrier) in 24, and that much higher in 11. Only 10 of the lower ones were converged saddles that lead to the products, and those were at most 0.5 eV lower.", "As a test of the program alone, VASP made r²SCAN+rVV10 single points on the same structures for 1099 steps of smaller fragments without spin. Its barriers differed from our DFT code's by a mean 0.004 eV (0.6% of their mean size), and by at most 0.03."], "outcome": "The top is a saddle that was converged on DFT's forces, with a negative curvature along its mode. DFT relaxations from its two sides gave the structures before and after it. Those could stop at 0.05 eV/Å, so either may be a shelf and no true minimum.", "top_above_the_reactants_eV": {"rev-vdW-DF2": 0.61, "r²SCAN+rVV10": 0.59, "optB88-vdW": 0.73, "RPBE": 0.76, "range": "0.17 eV, 25% of their mean size (0.14 eV without RPBE)"}, "reaction_energy_eV": {"rev-vdW-DF2": -0.03, "r²SCAN+rVV10": -0.11, "optB88-vdW": 0.13, "RPBE": 0.15, "range": "0.26 eV, 248% of their mean size (0.24 eV without RPBE)", "signs": "differ"}, "rates": {"about": "By transition-state theory, at kT/h over the highest in free energy of the top and the two sides, with no tunnelling, diffusion or count of equivalent paths. Where two fragments meet, a constant is per site, and is to be multiplied by both coverages. The adsorbate's atoms vibrate harmonically on a rigid slab, with imaginary modes and those under 50 cm⁻¹ raised to that, which understates the entropy of what is loosely bound.", "°C": [200, 300, 400], "forward": {"rev-vdW-DF2_zero_point_change_to_the_top_eV": -0.17, "rev-vdW-DF2_prefactor_over_the_top_at_300_°C_per_s": "3.8e+12", "log10_rate_constant_per_s": {"rev-vdW-DF2": [7.8, 8.7, 9.3], "r²SCAN+rVV10": [8.1, 8.9, 9.5], "optB88-vdW": [6.5, 7.6, 8.4], "RPBE": [6.3, 7.4, 8.2], "range": [1.8, 1.5, 1.3], "range_without_RPBE": [1.6, 1.3, 1.1]}}, "backward": {"rev-vdW-DF2_zero_point_change_to_the_top_eV": 0.01, "rev-vdW-DF2_prefactor_over_the_top_at_300_°C_per_s": "8.3e+12", "log10_rate_constant_per_s": {"rev-vdW-DF2": [5.9, 7.2, 8.1], "r²SCAN+rVV10": [5.4, 6.7, 7.7], "optB88-vdW": [6.3, 7.5, 8.4], "RPBE": [6.3, 7.5, 8.3], "range": [0.9, 0.8, 0.7], "range_without_RPBE": [0.9, 0.8, 0.7]}}}, "in_rev-vdW-DF2": {"apart": {"CH2CHCHC*": "C to 3 Rh; C to 1 Rh (×3)", "CHCHCHC*": "C to 3 Rh (×2); C to 1 Rh (×2)", "H*": "H to 3 Rh"}, "along_the_path": {"before": {"eV_against_the_top_on_the_structures_mesh": -0.52, "parting_C6–H7_Å": 1.1, "bonded": "C to 3 Rh; C to 1 Rh (×3)"}, "top": {"eV_against_the_top_on_the_structures_mesh": 0.0, "parting_C6–H7_Å": 1.62, "bonded": "C to 3 Rh; C to 1 Rh (×2); C to 2 Rh; H to 1 Rh"}, "after": {"eV_against_the_top_on_the_structures_mesh": -0.48, "parting_C6–H7_Å": 2.95, "bonded": "C to 3 Rh; C to 1 Rh (×2); C to 2 Rh; H to 3 Rh"}}, "at_the_top": {"bonds_to_the_slab_Å": {"C1–Rh(s)": [1.96, 1.99, 2.05], "C2–Rh(s)": [2.13], "C4–Rh(s)": [2.17], "C6–Rh(s)": [2.05, 2.15], "H7–Rh(s)": [1.62]}, "own_bonds_Å": {"C1–C2": 1.43, "C2–H3": 1.1, "C2–C4": 1.5, "C4–H5": 1.1, "C4–C6": 1.44, "C6–H8": 1.1}, "bader_charge_e": -0.46, "bader_charges_e": {"C1": -0.34, "C2": -0.06, "H3": 0.06, "C4": -0.06, "H5": 0.06, "C6": -0.21, "H7": 0.01, "H8": 0.06}, "work_function_eV": {"clean": 5.43, "with_it": 4.82}, "d_band_centre_of_the_bonded_atoms_when_clean_eV": -1.77, "largest_move_of_a_slab_atom_Å": 0.19, "wavenumbers_cm-1": "774i 212 257 319 389 412 470 490 509 573 601 745 810 898 925 1092 1132 1181 1273 1301 1870 2966 2994 2998", "structure_Å": "C1 0.00 0.00 1.25; C2 -1.16 -0.32 2.02; H3 -1.16 -1.16 2.72; C4 -2.25 0.70 2.13; H5 -2.10 1.52 2.85; C6 -3.60 0.40 1.75; H7 -3.97 -1.18 1.78; H8 -4.42 0.85 2.33; Rh(s) -1.32 -0.92 -0.02; Rh(s) 0.06 1.55 0.06; Rh(s) 1.41 -0.87 0.15; Rh(s) -2.65 1.48 0.16; Rh(s) -4.01 -0.88 0.19"}}, "run_times": ["a search for a fragment's poses with the learned potential PET-MAD (72 atoms): 401 s on 16 vCPUs (AMD EPYC).", "a search for a step's saddles with the learned potential PET-MAD (72 atoms): 514 s on 16 vCPUs (AMD EPYC).", "rev-vdW-DF2 search for a saddle and its ends in our DFT code, with the learned potential PET-MAD choosing the steps (72 atoms): 697 s on 16 vCPUs (AMD EPYC).", "rev-vdW-DF2 relaxation of a slab in our DFT code (64 atoms): 27 s on 16 vCPUs (AMD EPYC).", "rev-vdW-DF2 single point on a slab in our DFT code, with a search for lower electronic states, 3 runs (64 to 72 atoms): 21 to 298 s each on 16 vCPUs (AMD EPYC).", "r²SCAN+rVV10 single point on a slab in our DFT code, with a search for lower electronic states, 2 runs (64 to 72 atoms): 103 to 198 s each on 16 vCPUs (AMD EPYC).", "optB88-vdW single point on a slab in our DFT code, with a search for lower electronic states, 2 runs (64 to 72 atoms): 43 to 105 s each on 16 vCPUs (AMD EPYC).", "RPBE single point on a slab in our DFT code, with a search for lower electronic states, 2 runs (64 to 72 atoms): 26 to 51 s each on 16 vCPUs (AMD EPYC).", "searches for saddles and their ends with a learned potential, and not DFT (72 atoms): 16 s on one shared H100.", "rev-vdW-DF2 force constants of an adsorbate by finite differences in our DFT code, 2 runs (72 atoms): 412 to 446 s each on 16 vCPUs (AMD EPYC)."]}